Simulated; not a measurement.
{"formula": "ScRhSi2", "space_group": "Pnma", "property": "Seebeck coefficient against doping and temperature", "of": {"carriers": "electrons"}, "method": {"name": "Boltzmann equation at a constant relaxation time, on HSE06's bands with spin–orbit coupling, as our own script fitted them to its levels and r²SCAN's", "program": "The DFT code and BoltzTraP2 26.3.1", "known_error": "In our tests on five undoped semimetals at 300 K, it had the wrong sign in two, and missed the measured coefficients by 8 to 79 μV/K, while it gave another, Fe₂VAl, a false gap of about 1 eV. In later tests with the DFT code on ScAs and WSi₂, whose bands overlap by over 1 eV, it had the right signs, and missed their small coefficients by up to 7 μV/K. Our only test on a doped crystal whose bands overlap by over 0.1 eV in r²SCAN was Cu₃SbSe₄, which is really a semiconductor, and there it missed measured coefficients by up to 370 μV/K. Our checks add no k-points between the lines that a note describes, so a value can occasionally be off by several times what they show, above all where many bands cross near an edge, as in a supercell."}, "notes": ["Each mass is that of one parabolic band with as many electrons and the same conductivity or Seebeck coefficient. Those are of the electrons alone, and count the undoped crystal's own among them.", "The values without an axis are for grains of all orientations side by side.", "While one sign of carrier conducts, the coefficient depends on how the relaxation time changes with energy, and not on its length. The second set of values has scattering in proportion to the density of states, which in doped crystals missed measurements by more, nearly always falling short, and sometimes had the wrong sign. Among undoped semimetals it had the measured sign in CoSi, NbP, NbAs, TaAs and ScAs, but on r²SCAN's bands not in Fe₂VAl.", "Doping only moves the Fermi level in the static crystal's bands, which is crude at 10²¹ per cm³. Phonon drag and polarons are left out, and whether the crystal can be so doped or so heated isn't calculated."], "caution": "Some of these results are doubtful; see the notes after them.", "structure": {"cell": {"a": 6.308, "b": 4.025, "c": 9.52}, "sites": [["Sc", "4c", 0.239, 0.25, 0.3179], ["Rh", "4c", 0.0838, 0.25, 0.5991], ["Si", "4c", 0.2324, 0.25, 0.0284], ["Si", "4c", 0.4556, 0.25, 0.6579]], "relaxed_in": "r²SCAN", "starting_structure": "a measured one from the Crystallography Open Database"}, "values": {"net_doping_per_cm3": [1e+18, 1e+19, 1e+20, 1e+21], "seebeck_coefficient_microvolt_per_K": {"300 K": [2, 2, 2, 3], "600 K": [4, 4, 4, 4], "900 K": [7, 7, 7, 4]}, "seebeck_coefficient_with_scattering_by_density_of_states_microvolt_per_K": {"300 K": [-4, -4, -5, -2], "600 K": [4, 4, 2, 0], "900 K": [8, 8, 7, 8]}, "seebeck_coefficient_by_axis_microvolt_per_K": {"a": {"300 K": [-7, -7, -6, 4], "600 K": [-10, -10, -9, 7], "900 K": [-7, -7, -6, 7]}, "b": {"300 K": [5, 5, 5, 2], "600 K": [10, 10, 9, 4], "900 K": [13, 13, 12, 4]}, "c": {"300 K": [3, 3, 3, 1], "600 K": [4, 4, 4, -1], "900 K": [3, 3, 2, -5]}}, "conductivity_over_relaxation_time_1e18_per_ohm_m_s": {"300 K": [130, 130, 130, 130], "600 K": [130, 130, 130, 130], "900 K": [130, 130, 130, 130]}, "conductivity_over_relaxation_time_by_axis_1e18_per_ohm_m_s": {"a": {"300 K": [110, 110, 110, 110], "600 K": [100, 100, 100, 100], "900 K": [99, 99, 100, 100]}, "b": {"300 K": [260, 260, 260, 240], "600 K": [260, 260, 260, 240], "900 K": [260, 260, 260, 250]}, "c": {"300 K": [32, 32, 32, 31], "600 K": [32, 32, 32, 31], "900 K": [32, 32, 32, 32]}}, "undoped_seebeck_coefficient_microvolt_per_K": {"300 K": 2, "600 K": 4, "900 K": 7}, "undoped_seebeck_coefficient_with_scattering_by_density_of_states_microvolt_per_K": {"300 K": -4, "600 K": 4, "900 K": 8}, "undoped_seebeck_coefficient_by_axis_microvolt_per_K": {"a": {"300 K": -7, "600 K": -10, "900 K": -7}, "b": {"300 K": 5, "600 K": 10, "900 K": 13}, "c": {"300 K": 3, "600 K": 4, "900 K": 3}}, "undoped_conductivity_over_relaxation_time_1e18_per_ohm_m_s": {"300 K": 130, "600 K": 130, "900 K": 130}, "undoped_conductivity_over_relaxation_time_by_axis_1e18_per_ohm_m_s": {"a": {"300 K": 110, "600 K": 100, "900 K": 99}, "b": {"300 K": 260, "600 K": 260, "900 K": 260}, "c": {"300 K": 32, "600 K": 32, "900 K": 32}}, "undoped_carriers_of_each_sign_per_cm3": {"300 K": 6.9e+20, "600 K": 7.2e+20, "900 K": 7.9e+20}, "fermi_level_above_the_conduction_band_bottom_eV": {"300 K": [0.3, 0.3, 0.31, 0.41], "600 K": [0.3, 0.3, 0.31, 0.42], "900 K": [0.3, 0.3, 0.31, 0.41]}, "conductivity_mass_in_electron_masses": {"300 K": [0.33, 0.33, 0.34, 0.4], "600 K": [0.34, 0.34, 0.35, 0.41], "900 K": [0.37, 0.37, 0.38, 0.45]}, "seebeck_mass_in_electron_masses": {"300 K": [0.86, 0.86, 0.86, 0.87], "600 K": [0.87, 0.87, 0.87, 0.77], "900 K": [0.84, 0.84, 0.83, 0.75]}, "overlap_of_these_bands_eV": 0.56}, "ground_state": {"method": "r²SCAN", "program": "dft", "energy_above_hull_meV_per_atom": 0, "magnetic_order": "none"}, "notes_on_the_results": {"notes": ["The bands are r²SCAN's, corrected by a fit to HSE06's own levels at 51 k-points. Near the edges the fit misses a point that is left out of it by about 16 meV, on average.", "The bands have an overlap of 0.56 eV. A narrow gap or an overlap can change much with the method, and these results with it. HSE06 was made self-consistent on a thin k-mesh, which can widen a narrow gap by about 0.05 eV.", "Within 0.3 eV of their bottom, the conduction bands have minima at a point near k = (0.27, 0.05, 0) (4 valleys) and at the zone-boundary point k = (0.5, 0, 0.5) (one valley, shared by 2 bands, 0.14 eV higher). Here k is in the reciprocal axes of the conventional cell. Valleys with a barrier of under 15 meV between them count as one. Where two bands cross, the interpolation can make the crossing look like a valley.", "The sums count the calculated bands' states within 1.2 eV of the band edges, with BoltzTraP2's limit on the Fermi function's argument (fd._FD_XMAX) set to 60. For the second set, our script finds the mean squared velocity at each energy in bins of 0.005 meV, on up to eight randomly shifted k-meshes.", "BoltzTraP2 interpolated the bands from 1,425 k-points that symmetry leaves distinct, and misses further points near the edges by about 5 meV. The crystal's lattice planes lie up to 9.5 Å apart, so each k-point near a band edge was put on a line of 12 across the zone, at right angles to those planes. As a check, the sums were repeated with lines of half as many, and with a Fourier series that is smoother from one line to the next, and on a coarser mesh of the interpolated bands, each time with other random shifts. That changes the given tables of Seebeck coefficients and conductivities by 2% or less, with a coefficient's size taken as at least 86 μV/K and at most 500.", "If the real crystal has a gap, even HSE06 may leave it too narrow or closed, since the structure was relaxed without one, which can move the bonds that set it.", "The undoped crystal's own electrons and holes change the coefficient by 10 μV/K or more up to 10²¹ per cm³ at 300 K, up to 10²¹ at 600 K and up to 10²¹ at 900 K, and the second set's often at heavier doping and lower temperature too. Those values, of which some even have their sign reversed, hang on the overlap, and on giving electrons and holes the same relaxation time.", "The undoped values hang on the overlap, and the coefficient above all on the assumption that electrons and holes have the same relaxation time. At 300 K the two sets disagree even in its sign, so the bands alone don't settle it.", "No doping that was calculated gives the coefficient the carriers' own sign, so they have no power factor."]}, "run_times": {"this_property": ["r²SCAN+SOC single point with band energies, 21 runs (16 atoms, 210 k-points): from 22 s (bands at 4 k-points) to 4.1 min (bands at 94 k-points) on 16 vCPUs, summing to 24 min.", "Gaussian-process model of a hybrid's correction to the bands, 4 runs: 2 to 4 s each on 4 vCPUs (AMD EPYC), summing to 11 s.", "HSE06+SOC single point with band energies, 3 runs (16 atoms, 16 k-points, light settings): from 2.2 min (bands at 12 k-points) to 3.1 min (bands at 18 k-points) on 16 vCPUs (AMD EPYC), summing to 7.7 min.", "BoltzTraP2, band interpolation and Boltzmann transport, 4 runs (16 atoms, 13 bands): from 28 s to 88 s (both of those: 1,425 irreducible k-points) on 4 vCPUs (Intel Xeon), summing to 3.9 min.", "BoltzTraP2, band interpolation and search for valleys (16 atoms, 13 bands, 682 irreducible k-points): 19 s on 4 vCPUs (Intel Xeon).", "Together these used 8.9 vCPU-hours."]}}